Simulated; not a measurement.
{"formula": "RbRhF4", "space_group": "C2/c", "property": "effective masses", "method": {"name": "r²SCAN without spin–orbit coupling or phonons, as the bare bands' conductivity masses, averaged over each edge's carriers at 300 K", "program": "The DFT code and BoltzTraP2 26.3.1"}, "notes": ["A carrier's mass is the harmonic mean over directions.", "The distance to the next band is the least at one k-point, among the states within 0.1 eV of the edge.", "Values are capped at 50 mₑ. A heavier mass is only rough, and the interpolation's noise can make it far too light.", "Coordinates of k are in the reciprocal axes of the conventional cell.", "The remaining notes are on the crystal's structure and ground state.", "In our tests on compounds of Rh, Ir, Pd, Pt or Au with oxygen or a halogen, the gap in r²SCAN was typically 30 to 50% narrower than HSE06's, which may itself be too wide."], "caution": "Some of these results are doubtful; see the notes after them.", "values": {"electron_mass_mₑ": 3.8, "electron_masses_by_direction_mₑ": {"along b": 2.5, "along c": 2.6, "normal to the bc plane": "over 50"}, "electron_density_of_states_mass_mₑ": 5.8, "effective_density_of_conduction_states_at_300_K_per_cm3": 3.5e+20, "conduction_bottom_at": "zone-boundary point k = (1, 0, 0)", "distance_to_the_next_conduction_band_eV": 0.83, "hole_mass_mₑ": 6.8, "hole_masses_by_direction_mₑ": {"along b": 5.0, "along c": 5.0, "normal to the bc plane": 26}, "hole_density_of_states_mass_mₑ": 16, "effective_density_of_valence_states_at_300_K_per_cm3": 1.6e+21, "valence_top_at": "Γ", "distance_to_the_next_valence_band_eV": 0.0}, "structure": {"cell": {"a": 13.975, "b": 5.249, "c": 5.223, "beta": 109.83}, "sites": [["Rb", "4e", 0, 0.2315, 0.25], ["Rh", "4c", 0.25, 0.25, 0], ["F", "8f", 0.103, 0.3108, 0.8365], ["F", "8f", 0.2158, 0.0797, 0.2986]], "relaxed_in": "r²SCAN", "starting_structure": "a calculated one from the Alexandria database"}, "ground_state": {"method": "r²SCAN", "program": "dft", "energy_above_hull_meV_per_atom": 1, "magnetic_order": "none"}, "notes_on_the_results": {"notes": ["Electrons, whose edge lies at the zone-boundary point k = (1, 0, 0): 2.50 mₑ along b, 2.60 along c and 160 normal to the bc plane, with a harmonic mean of 3.80. Their density-of-states mass, with all bands and valleys, is 5.85 mₑ. At the edge's own wavevector, the next band lies 1.13 eV higher. Among the states within 0.1 eV of the edge, that vertical distance falls to about 0.83 eV.", "HSE06 puts the valence top at zone-boundary point k = (0.5, 0.5, −0.5), so the holes' masses may differ from these.", "The gap of these bands, 1.27 eV, is well under HSE06's with spin–orbit coupling, 2.97, but HSE06 can overstate the gaps of such compounds, so either may be the nearer."], "on_the_method": {"known_error": "We have no test on bands as narrow as its electrons' and holes', whose masses depend strongly on the functional, and whose real carriers often hop as small polarons."}}, "run_times": {"this_property": ["r²SCAN single point with band energies (12 atoms, 60 k-points, bands at 86 k-points): 22 s on 4 vCPUs (Intel Xeon).", "r²SCAN single point with band energies, 4 runs (12 atoms, 60 k-points): from 12 s to 24 s (both of those: bands at 320 k-points) on 16 vCPUs, summing to 65 s.", "BoltzTraP2, band interpolation and Boltzmann transport (12 atoms, 6 bands, 602 irreducible k-points): 10 s on 4 vCPUs (Intel Xeon).", "Together these used 19 vCPU-minutes."]}}